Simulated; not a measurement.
{"formula": "SrSc4Si5O17", "space_group": "P2_1/m", "property": "electric field gradients and quadrupole couplings", "method": {"name": "r²SCAN", "program": "dft", "known_error": "In our tests on 74 crystals, 83 quadrupole couplings of various elements lay typically 10% from the measured ones, and within 25% four times in five, though small ones can be far off."}, "notes": ["The gradients are for atoms at rest. Vzz is the tensor's principal value of largest size. A coupling is the size of eQVzz/h, for the isotope's tabulated quadrupole moment Q (Stone, IAEA, INDC(NDS)-0833, 2021). A site's number counts its element's sites in the structure's order.", "The remaining notes are on the crystal's structure and ground state.", "The gap in r²SCAN is typically 20 to 30% too narrow, by our tests."], "caution": "Some of these results are doubtful; see the notes after them.", "values": {"sites": {"Sr": {"Vzz_1e21_V_per_m2": 6.4, "asymmetry": 0.72, "isotope": "87Sr", "quadrupole_coupling_size_MHz": 47.2, "highest_NQR_line_MHz": 7.52}, "Sc1": {"Vzz_1e21_V_per_m2": 3.81, "asymmetry": 0.72, "Vzz_axis": "at 82° to its shortest bond (to O)", "isotope": "45Sc", "quadrupole_coupling_size_MHz": 20.3, "highest_NQR_line_MHz": 4.1}, "Sc2": {"Vzz_1e21_V_per_m2": 3.31, "asymmetry": 0.76, "Vzz_axis": "at 53° to its shortest bond (to O)", "isotope": "45Sc", "quadrupole_coupling_size_MHz": 17.6, "highest_NQR_line_MHz": 3.54}, "Si1": {"Vzz_1e21_V_per_m2": 1.7, "asymmetry": 0.56}, "Si2": {"Vzz_1e21_V_per_m2": -1.89, "asymmetry": 0.95}, "Si3": {"Vzz_1e21_V_per_m2": 3.43, "asymmetry": 0.49}, "O1": {"Vzz_1e21_V_per_m2": 8.99, "asymmetry": 0.13, "isotope": "17O", "quadrupole_coupling_size_MHz": 5.57, "highest_NQR_line_MHz": 1.66}, "O2": {"Vzz_1e21_V_per_m2": 4.35, "asymmetry": 0.52, "isotope": "17O", "quadrupole_coupling_size_MHz": 2.7, "highest_NQR_line_MHz": 0.772}, "O3": {"Vzz_1e21_V_per_m2": 5.38, "asymmetry": 0.16, "isotope": "17O", "quadrupole_coupling_size_MHz": 3.33, "highest_NQR_line_MHz": 0.994}, "O4": {"Vzz_1e21_V_per_m2": 7.23, "asymmetry": 0.57, "isotope": "17O", "quadrupole_coupling_size_MHz": 4.47, "highest_NQR_line_MHz": 1.27}, "O5": {"Vzz_1e21_V_per_m2": 5.18, "asymmetry": 0.56, "isotope": "17O", "quadrupole_coupling_size_MHz": 3.21, "highest_NQR_line_MHz": 0.913}, "O6": {"Vzz_1e21_V_per_m2": 4.15, "asymmetry": 0.41, "isotope": "17O", "quadrupole_coupling_size_MHz": 2.57, "highest_NQR_line_MHz": 0.747}, "O7": {"Vzz_1e21_V_per_m2": 4.26, "asymmetry": 0.43, "isotope": "17O", "quadrupole_coupling_size_MHz": 2.63, "highest_NQR_line_MHz": 0.764}, "O8": {"Vzz_1e21_V_per_m2": 5.56, "asymmetry": 0.8, "isotope": "17O", "quadrupole_coupling_size_MHz": 3.44, "highest_NQR_line_MHz": 0.94}, "O9": {"Vzz_1e21_V_per_m2": 4.61, "asymmetry": 0.33, "isotope": "17O", "quadrupole_coupling_size_MHz": 2.85, "highest_NQR_line_MHz": 0.838}, "O10": {"Vzz_1e21_V_per_m2": 4.25, "asymmetry": 0.21, "isotope": "17O", "quadrupole_coupling_size_MHz": 2.63, "highest_NQR_line_MHz": 0.783}}}, "structure": {"cell": {"a": 5.278, "b": 19.255, "c": 6.565, "beta": 106.56}, "sites": [["Sr", "2e", 0.2322, 0.25, 0.2745], ["Sc", "4f", 0.3042, 0.0381, 0.6124], ["Sc", "4f", 0.3581, 0.6601, 0.0384], ["Si", "2e", 0.0633, 0.25, 0.757], ["Si", "4f", 0.198, 0.0635, 0.0907], ["Si", "4f", 0.234, 0.6328, 0.5154], ["O", "2a", 0, 0, 0], ["O", "2e", 0.3638, 0.25, 0.9084], ["O", "2e", 0.8509, 0.25, 0.8932], ["O", "4f", 0.0239, 0.1833, 0.5979], ["O", "4f", 0.0287, 0.1323, 0.1028], ["O", "4f", 0.092, 0.5595, 0.5352], ["O", "4f", 0.3738, 0.0756, 0.9242], ["O", "4f", 0.3861, 0.0357, 0.3189], ["O", "4f", 0.3896, 0.6707, 0.7339], ["O", "4f", 0.4186, 0.6271, 0.3548]], "relaxed_in": "r²SCAN", "starting_structure": "a calculated one from the Materials Project"}, "ground_state": {"method": "r²SCAN", "program": "dft", "energy_above_hull_meV_per_atom": 0, "magnetic_order": "none"}, "notes_on_the_results": {"notes": ["Where the asymmetry is near 1, Vzz's sign and axis say little."]}, "run_times": {"this_property": ["r²SCAN single point with electric field gradients (54 atoms, 60 k-points): 24 s on 16 vCPUs (AMD EPYC)."]}}